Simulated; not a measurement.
{"formula": "BaSrMg2", "space_group": "Cm", "property": "electric field gradients and quadrupole couplings", "method": {"name": "r²SCAN", "program": "dft", "known_error": "In our tests on 74 crystals, 83 quadrupole couplings of various elements lay typically 10% from the measured ones, and within 25% four times in five, though small ones can be far off."}, "notes": ["The gradients are for atoms at rest. Vzz is the tensor's principal value of largest size. A coupling is the size of eQVzz/h, for the isotope's tabulated quadrupole moment Q (Stone, IAEA, INDC(NDS)-0833, 2021). A site's number counts its element's sites in the structure's order."], "caution": "Some of these results are doubtful; see the notes after them.", "values": {"sites": {"Ba": {"Vzz_1e21_V_per_m2": 4.85, "asymmetry": 0.81, "isotope": "137Ba", "quadrupole_coupling_size_MHz": 27.7, "highest_NQR_line_MHz": 15.3}, "Sr": {"Vzz_1e21_V_per_m2": -1.27, "asymmetry": 0.76, "isotope": "87Sr", "quadrupole_coupling_size_MHz": 9.38, "highest_NQR_line_MHz": 1.49}, "Mg1": {"Vzz_1e21_V_per_m2": -0.26, "asymmetry": 0.91, "Vzz_axis": "at 42° to its shortest bond (to Mg)", "isotope": "25Mg", "quadrupole_coupling_size_MHz": 1.25, "highest_NQR_line_MHz": 0.335}, "Mg2": {"Vzz_1e21_V_per_m2": 0.43, "asymmetry": 0.45, "Vzz_axis": "along b", "isotope": "25Mg", "quadrupole_coupling_size_MHz": 2.08, "highest_NQR_line_MHz": 0.602}}}, "structure": {"cell": {"a": 13.621, "b": 4.024, "c": 6.215, "beta": 113.56}, "sites": [["Ba", "2a", 0, 0, 0], ["Sr", "2a", 0.1988, 0, 0.6722], ["Mg", "2a", 0.4433, 0, 0.4524], ["Mg", "2a", 0.7595, 0, 0.2281]], "relaxed_in": "r²SCAN", "starting_structure": "a calculated one from the Alexandria database"}, "ground_state": {"method": "r²SCAN", "program": "dft", "energy_above_hull_meV_per_atom": 72, "magnetic_order": "none"}, "notes_on_the_results": {"notes": ["At Ba and Sr, a coarser mesh of k-points may change the gradient by up to a quarter, or by 0.04 × 10²¹ V/m² where it is small.", "Where the asymmetry is near 1, Vzz's sign and axis say little.", "The remaining notes are on the crystal's structure and ground state.", "Another structure of this formula, one from Alexandria in space group Fm-3m, lies 34 meV per atom below the crystal."]}, "run_times": {"this_property": ["r²SCAN single point with electric field gradients, 2 runs (4 atoms): 28 s (2,880 k-points) and 61 s (7,290 k-points) on 16 vCPUs (Intel Xeon)."]}}